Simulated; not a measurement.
{"formula": "CuRhSnS4", "space_group": "Imma", "property": "relaxed structure and formation energy", "method": {"name": "r²SCAN", "program": "dft", "known_error": "On compounds other than oxides and halides in our tests, it missed measured formation enthalpies by 0.06 eV per atom and volumes by 1.6% on average. Its competing phases and elements may have used any of our builds. Put on one zero, their energies agreed within 0.13 meV per atom in nine of ten, but about one magnetic run in fifty ended in another state."}, "notes": ["A learned potential took the relaxation's first steps, and DFT finished it. No distortion of lower symmetry was looked for, except any that an order of spins or orbitals brings, so the crystal may be unstable against one.", "The values with spin–orbit coupling rest on a further run, with no atom moved. All the others leave it out.", "The hull is built from a list of measured and predicted phases of these elements, in the same method. Most of those were relaxed by a learned potential and then loosely by DFT, which in a few left the potential's cell as it was.", "In our tests the cohesive energies of 22 transition metals missed by 0.4 eV per atom on average, and a compound carries its elements' errors in proportion.", "A label such as S1 counts that element's sites, in the structure's order.", "The formation energy is relative to fcc Cu, fcc Rh, grey Sn and orthorhombic S₈.", "Our list of phases has no other structure of this formula, so none was compared.", "r²SCAN puts Cu's and Ag's filled d levels too high, so such a compound's gap is typically 0.6 to 1.1 eV too narrow, and can close."], "structure": {"cell": {"a": 7.175, "b": 7.209, "c": 10.108}, "sites": [["Cu", "4e", 0, 0.25, 0.6304], ["Rh", "4c", 0.25, 0.25, 0.25], ["Sn", "4a", 0, 0, 0], ["S", "8h", 0, 0.0265, 0.2498], ["S", "8i", 0.2487, 0.25, 0.4864]], "relaxed_in": "r²SCAN", "before_relaxation": {"source": "a calculated one from the Alexandria database", "space_group": "Imma", "cell": {"a": 7.243, "b": 7.264, "c": 10.196}, "sites": [["Cu", "4e", 0, 0.25, 0.6292], ["Rh", "4c", 0.25, 0.25, 0.25], ["Sn", "4a", 0, 0, 0], ["S", "8h", 0, 0.0279, 0.2501], ["S", "8i", 0.2483, 0.25, 0.4853]]}}, "values": {"formation_energy_eV_per_atom": -0.588, "energy_above_hull_meV_per_atom": 0, "cohesive_energy_eV_per_atom": 4.08, "band_gap_eV": 0.85, "gap_is_direct": false, "least_direct_gap_eV": 0.98, "density_g_per_cm3": 5.25, "volume_Å3_per_atom": 18.67, "magnetic_order": "none", "formation_energy_with_spin_orbit_eV_per_atom": -0.586, "band_gap_with_spin_orbit_eV": 0.85, "least_direct_gap_with_spin_orbit_eV": 0.98, "dimensions_of_bonding": 3, "is_polar": false, "nearest_neighbours_Å": {"Cu–S": 2.3, "Rh–S": 2.39, "Sn–S": 2.53}, "neighbours": {"Cu": "4 S (2 at 2.30 and 2 at 2.33 Å) [CuS₄ tetrahedron, angles 102 to 117°]", "Rh": "6 S (2 at 2.39 and 4 at 2.41 Å) [RhS₆ octahedron, angles 84 to 96°]", "Sn": "6 S (2 at 2.53 and 4 at 2.55 Å) [SnS₆ octahedron, angles 84 to 96°]", "S1": "1 Cu at 2.33 Å, 2 Rh at 2.41 Å and 1 Sn at 2.53 Å", "S2": "1 Cu at 2.30 Å, 1 Rh at 2.39 Å and 2 Sn at 2.55 Å"}, "shortest_distances_of_other_pairs_Å": {"Rh–Sn": 3.58, "Rh–Rh": 3.59, "Sn–Sn": 3.6}, "lowest_mixture_of_other_formulas": [{"formula": "CuRh2S4", "space_group": "Fd-3m", "share_of_atoms": 0.447, "formation_energy_eV_per_atom": -0.576, "structure_is_from": "the Materials Project"}, {"formula": "SnS2", "space_group": "P-3m1", "share_of_atoms": 0.282, "formation_energy_eV_per_atom": -0.492, "structure_is_from": "the Materials Project"}, {"formula": "Cu3SnS4", "space_group": "I-42m", "share_of_atoms": 0.21, "formation_energy_eV_per_atom": -0.435, "structure_is_from": "Alexandria"}, {"formula": "Rh2Sn3S3", "space_group": "R-3", "share_of_atoms": 0.06, "formation_energy_eV_per_atom": -0.637, "structure_is_from": "Alexandria"}], "energy_above_that_mixture_meV_per_atom": -62}, "notes_on_the_results": {"notes": ["Through its 4 S, Cu shares corners with 6 Rh and 6 Sn. Through its 6 S, Rh shares edges with 2 Rh and 4 Sn, and corners with 6 Cu. Through its 6 S, Sn shares edges with 4 Rh and 2 Sn, and corners with 6 Cu.", "The relaxed crystal is itself among the listed phases, one from Alexandria.", "No moments survive from a start with parallel spins.", "The band gap is indirect, from a point near k = (0, 0, 0.29) to a point near k = (0.42, 0.52, 0). The least direct gap lies at Γ. Here k is in the reciprocal axes of the conventional cell."]}, "run_times": {"relaxation_and_ground_state": ["The learned potential PET-MAD, first guess at the structure, which DFT may not use (14 atoms): 12 s on 4 vCPUs (AMD EPYC).", "r²SCAN single point, 4 runs (14 atoms): from 9 s (48 k-points) to 21 s (144 k-points) on 4 vCPUs (AMD EPYC), summing to 60 s.", "r²SCAN relaxation (14 atoms, 4×4×4 k-mesh, 5 steps): 10 s on 16 vCPUs (AMD EPYC).", "r²SCAN single point with band energies (14 atoms, 108 k-points, bands at 96 k-points): 12 s on 16 vCPUs (AMD EPYC).", "r²SCAN single point with band energies, 2 runs (14 atoms, 108 k-points): 14 s (bands at 21 k-points) and 19 s (bands at 34 k-points) on 4 vCPUs (AMD EPYC).", "r²SCAN+SOC single point with band energies (14 atoms, 48 k-points, bands at 11 k-points): 11 s on 16 vCPUs (AMD EPYC).", "Together these used 16 vCPU-minutes."]}}